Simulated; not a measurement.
{"formula": "YNbO4", "space_group": "I4_1/amd", "property": "lattice thermal conductivity", "of": {"temperature_K": 600}, "method": {"name": "the phonons' Boltzmann equation with three-phonon, four-phonon and isotope scattering, and wave-like tunnelling between branches, on forces from r²SCAN", "program": "The DFT code, phono3py 4.13 and FourPhonon 1.3, with our own scripts for the force constants", "known_error": "In our tests near 300 K, some in PBEsol, crystals that were too anharmonic for this method or had imaginary modes came out at 0.3 to 4 times the measured value."}, "notes": ["The crystal is taken as perfectly ordered, and any mixing of its elements on one kind of site, as in a solid solution, would usually lower the conductivity, and greatly if their masses differ widely.", "Wavevectors q are in the reciprocal axes of the conventional cell.", "The remaining notes are on the crystal's structure and ground state.", "In a wide-gap oxide of Ti, V, Nb, Ta, Mo or W, the gap in r²SCAN is typically 0 to 15% below the measured edge of absorption, by our tests."], "caution": "Some of these results are doubtful; see the notes after them.", "values": {"conductivity_W_per_m_K": null}, "structure": {"origin_choice": 2, "cell": {"a": 7.246, "c": 6.661}, "sites": [["Y", "4a", 0, 0.75, 0.125], ["Nb", "4b", 0, 0.25, 0.375], ["O", "16h", 0, 0.0583, 0.1933]], "relaxed_in": "r²SCAN", "starting_structure": "a calculated one from the Alexandria database"}, "ground_state": {"method": "r²SCAN", "program": "dft", "energy_above_hull_meV_per_atom": 121, "magnetic_order": "none"}, "notes_on_the_results": {"notes": ["The conductivity isn't settled, since at 600 K the calculated widths of its phonons are on average 9.3% of their frequencies, and we trust this perturbation theory only up to 8%. The fitted force constants give no imaginary phonon.", "The solution itself came to 1.98 W/(m K), as a mean over directions. That and the figures below may be far off, and count as no values. In our tests, crystals that were too anharmonic mostly came out at 0.4 to 0.9 times their measured conductivities, but CuI at 4 times. The force constants were fitted to the forces in 76 randomly displaced supercells, with Born charges found by perturbation theory with r²SCAN.", "By direction, the solution came to 1.90 W/(m K) in the plane of a and b, and 2.15 along c.", "The heat capacity is 2.62 MJ/(m³ K). In displacements as large as classical thermal motion's, the cubic forces are 20% of the harmonic ones. The strongest bonds set that figure, which says little of a loosely held atom. Over all the modes, most of which carry little heat, the phonons' widths are on average 9.3% of their frequencies. Four-phonon collisions make 20% of the scattering of those that carry the heat.", "Half of the heat is carried by phonons below 81 cm⁻¹, and nine tenths below 311, in a spectrum that reaches 906 and whose widest gap runs from 452 to 720. Half is carried by free paths of over 2.5 nm, in modes that hold 2.3% of the heat capacity. Half is carried by phonons that are faster than 2.8 km/s, and half by those that live longer than 0.90 ps. These medians follow whichever modes still carry the heat, so more scattering can raise them.", "By frequency, in steps of 100 cm⁻¹ from zero, the shares of the heat are 57, 27, 6, 4, 1, 0, 0 and 2%, with 3% above 800. By branch, counted from the lowest at each wavevector, the first 6 carry 23, 18, 17, 3, 3 and 3%, and the other 30 together 33%.", "These are the 8 modes with the largest shares of the heat on this mesh of 686 wavevectors, each with its number of equivalent wavevectors, its frequency, speed and lifetime, and their joint share: branch 1 at q = (1/7, 0, 0), ×4, 14 cm⁻¹, 2.0 km/s, 49 ps, 3.9%; branch 3 at q = (1/7, 0, 0), ×4, 46 cm⁻¹, 6.7 km/s, 4.5 ps, 3.7%; branch 3 at q = (1/7, 1/7, 0), ×4, 55 cm⁻¹, 5.8 km/s, 5.3 ps, 2.9%; branch 2 at q = (1/7, 0, 1/7), ×8, 40 cm⁻¹, 4.1 km/s, 4.5 ps, 2.5%; branch 3 at q = (1/7, 0, 1/7), ×8, 64 cm⁻¹, 6.3 km/s, 1.8 ps, 2.4%; branch 3 at q = (0, 0, 1/7), ×2, 54 cm⁻¹, 7.4 km/s, 3.1 ps, 1.8%; branch 1 at q = (1/7, 0, 1/7), ×8, 24 cm⁻¹, 2.5 km/s, 7.7 ps, 1.7%; branch 2 at q = (2/7, 1/7, 0), ×8, 48 cm⁻¹, 4.5 km/s, 3.0 ps, 1.6%. The modes nearest Γ also stand for the longer waves that the mesh misses, so their shares, and those of the lowest frequencies, depend on the mesh. The four-phonon rates are sampled at random, so the lifetime and share of a mode that is scattered mostly that way can be far off.", "It would be 19% higher without four-phonon scattering, the same with one isotope of each element, and the same by relaxation times. Tunnelling between modes gives 34% of it, or 0.67 W/(m K), which is left out of the shares of the heat above. Our own correction for the longest sound waves, which phono3py's mesh samples poorly, gives 7% of the conductivity. In grains of 100 nm, whose walls scatter every phonon, it is 1.86 W/(m K), or 94% as much. That includes 0.67 W/(m K) of tunnelling, which was calculated again with the walls' scattering added to the modes' widths. Of the heat in those grains, tunnelling aside, half is carried below 94 cm⁻¹ and nine tenths below 320, and the lowest three branches carry 54%. With tunnelling, the conductivity within such a grain is 1.76 W/(m K) along a, 1.76 along b and 2.05 along c. Tunnelling isn't calculated again for the mean values without four-phonon scattering and with one isotope of each element, but is held at 0.67 W/(m K).", "By the fitted force constants, the lowest optical mode at Γ is 85 cm⁻¹, moving the atoms mostly perpendicular to c, with 100% of its kinetic energy on O; and the lowest mode of the waves that double the cell, at the zone-boundary point q = (0, 0, 1), is 55 cm⁻¹, moving the atoms mostly perpendicular to c, with 48% of its kinetic energy on Nb, 33% on Y and 19% on O. A mode can be low because its atoms are heavy, so these shares needn't show which atom is held most loosely.", "At 600 K its phonons are strongly damped. Heat then also shifts their frequencies, which is left out, and can change the value by a third or more.", "A separate calculation of its harmonic spectrum, by frozen waves, found no imaginary mode at its own wavevectors.", "The remaining notes are on the crystal's structure and ground state.", "The crystal lies 121 meV per atom above another structure of this formula, a measured one (COD 1530910) in space group C2/c."]}, "run_times": {"this_property": ["Drawing of randomly displaced supercells: 2 s on 4 vCPUs (AMD EPYC).", "r²SCAN single point, 66 runs: from 11 s (36 atoms, 4 k-points) to 32 s (48 atoms, 2×2×2 k-mesh) on 4 vCPUs (Intel Xeon), summing to 24 min.", "r²SCAN single point, 14 runs (60 atoms): from 10 s to 22 s (both of those: 2×2×2 k-mesh) on 16 vCPUs (Intel Xeon), summing to 3.7 min.", "r²SCAN DFPT permittivity and Born charges with their ground state (12 atoms, 4×4×4 k-mesh, further k-points of its own for the field's response): 8 s on 16 vCPUs (Intel Xeon).", "phono3py and FourPhonon, phonon Boltzmann transport with three-phonon scattering and randomly sampled four-phonon processes, after a fit of force constants to given forces (12 atoms, 686 three-phonon q-points): 3.0 min on 16 vCPUs (Intel Xeon).", "Together these used 3.4 vCPU-hours."]}}